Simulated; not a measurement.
{"formula": "CoFe2O4", "space_group": "Fd-3m", "property": "magnetocrystalline anisotropy and orbital moments", "method": {"name": "r²SCAN with spin–orbit coupling, by second variation with a local stand-in for r²SCAN's exchange–correlation kernel in the spins' response", "program": "dft", "known_error": "On insulators with first-row d³ or high-spin d⁵ ions in our tests, it missed the measured anisotropy by up to 0.35 meV per magnetic atom."}, "notes": ["The finest k-mesh has 343 points, with 91 empty bands and a smearing of 0.1 eV.", "In the calculated order, spins are parallel out to 2.99 Å, and opposed in all of the Co–Fe pairs at 3.50 Å and in none of the Co–Co pairs at 3.66 Å. The real crystal's pattern can be another.", "The remaining notes are on the crystal's structure and ground state.", "In our tests on oxides, the gap in r²SCAN with a U missed measured ones by 0.5 eV on average, and was about as often too wide as too narrow.", "r²SCAN+U can choose the wrong magnetic order, or give one to a crystal that really has none."], "caution": "Some of these results are doubtful; see the notes after them.", "values": {"anisotropy_constant_MJ_per_m3": null}, "structure": {"origin_choice": 2, "cell": {"a": 8.453}, "sites": [["Co", "8a", 0.125, 0.125, 0.125], ["Fe", "16d", 0.5, 0.5, 0.5], ["O", "32e", 0.2598, 0.2598, 0.2598]], "relaxed_in": "r²SCAN+U (U = 2.3 eV on Co and 2.5 eV on Fe)", "starting_structure": "a calculated one from the Materials Project"}, "ground_state": {"method": "r²SCAN+U", "program": "dft", "energy_above_hull_meV_per_atom": 11, "magnetic_order": "ferrimagnetic"}, "notes_on_the_results": {"notes": ["None of the figures below is given as a value, since r²SCAN loses the gap that the crystal has in its ground state.", "Spin–orbit coupling is added to the collinear state by second variation. In r²SCAN the spin moments within atomic spheres are Co −2.33, Fe 3.89, O 0.26 μB. This calculation leaves out the U, so its moments and gap differ from the ground state's. The net spin moment gives μ₀M = 1.06 T.", "Orbital moments within atomic spheres, in second variation, with the spins along a, and positive where parallel to the atom's spin: Co 0.085; Fe 0.014 μB.", "The remaining notes are on the crystal's structure and ground state.", "The crystal lies 11 meV per atom above another structure of this formula, one from the Materials Project in space group Imma."]}, "run_times": {"this_property": ["r²SCAN single point with force-theorem magnetic anisotropy, 2 runs (14 atoms, spin-polarised): 18 s (5×5×5 k-mesh) and 38 s (7×7×7 k-mesh) on 4 vCPUs (AMD EPYC)."]}}